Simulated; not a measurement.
{"formula": "Ni3Mo2O8(TeO3)", "space_group": "C2/m", "property": "electronic permittivity and Born charges", "method": {"name": "HSE06 perturbation theory, with the ions held, on the structure from r²SCAN+U (U = 2.4 eV on Ni and 2.7 eV on Mo), in its magnetic order", "program": "dft", "known_error": "In our tests of HSE06 on 15 magnetic insulators, beside four in which it gave no value or didn't finish, the electronic permittivity was typically 6% from the measured one, and no crystal's mean error was much over 10%, except in two compounds of Eu, whose values were 20 and 51% too high."}, "notes": ["The indices and the reflectance, at normal incidence, hold well below the gap and above the vibrations, and the polarisability is by Clausius and Mossotti's relation. A single permittivity is a mean over directions, and the single index and the reflectance follow from the mean electronic permittivity. The principal indices are listed lowest first, and the birefringence is their spread.", "Tensors have x along a and y in the plane of a and b, and a Born tensor is that of the atom at its site's listed position, with a row for each direction of the field. An element's sites are numbered in the structure's order.", "The structure's stability wasn't tested in HSE06.", "The values leave out spin–orbit coupling.", "The remaining notes are on the crystal's structure and ground state.", "In our tests on oxides of divalent Mn or Ni, the gap in r²SCAN with a U was mostly too narrow, by up to 1.8 eV.", "r²SCAN+U can choose the wrong magnetic order, or give one to a crystal that really has none."], "structure": {"cell": {"a": 9.581, "b": 8.772, "c": 10.097, "beta": 103.41}, "sites": [["Ni", "4i", 0.2391, 0, 0.8901], ["Ni", "8j", 0.2379, 0.1755, 0.6322], ["Mo", "4g", 0, 0.2856, 0], ["Mo", "4i", 0.4667, 0, 0.2628], ["Te", "4i", 0.0841, 0, 0.3154], ["O", "4i", 0.1191, 0, 0.692], ["O", "4i", 0.3682, 0, 0.6052], ["O", "4i", 0.3943, 0, 0.0642], ["O", "8j", 0.1157, 0.1633, 0.9429], ["O", "8j", 0.1195, 0.3461, 0.1698], ["O", "8j", 0.1269, 0.3436, 0.6969], ["O", "8j", 0.1349, 0.1657, 0.4325]], "relaxed_in": "r²SCAN+U (U = 2.4 eV on Ni and 2.7 eV on Mo)", "starting_structure": "a measured one from the Crystallography Open Database"}, "values": {"electronic_permittivity": 4.36, "refractive_index": 2.09, "principal_refractive_indices": [2.024, 2.098, 2.138], "birefringence": 0.114, "reflectance_below_the_gap": 0.124, "electronic_polarisability_Å3_per_formula_unit": 26.0, "electronic_permittivity_tensor": [[4.46, 0, 0.2], [0, 4.4, 0], [0.2, 0, 4.21]], "born_charges_e": [{"site": "Ni1", "mean": 2.38, "tensor": [[3.01, 0, 0.21], [0, 2.25, 0], [0.37, 0, 1.88]]}, {"site": "Ni2", "mean": 2.57, "tensor": [[2.54, -0.12, -0.04], [0.05, 2.57, 0.19], [0.37, -0.26, 2.6]]}, {"site": "Mo1", "mean": 5.13, "tensor": [[4.87, 0, 0.54], [0, 5.2, 0], [-0.31, 0, 5.32]]}, {"site": "Mo2", "mean": 5.09, "tensor": [[4.97, 0, 0.53], [0, 5.09, 0], [-0.39, 0, 5.2]]}, {"site": "Te", "mean": 3.41, "tensor": [[3.77, 0, 0.56], [0, 3.61, 0], [0.82, 0, 2.85]]}, {"site": "O1", "mean": -2.03, "tensor": [[-3.18, 0, 0.13], [0, -1.42, 0], [-0.9, 0, -1.49]]}, {"site": "O2", "mean": -2.0, "tensor": [[-2.79, 0, -1.34], [0, -1.27, 0], [-1.17, 0, -1.94]]}, {"site": "O3", "mean": -2.18, "tensor": [[-1.48, 0, -0.24], [0, -2.01, 0], [0.14, 0, -3.04]]}, {"site": "O4", "mean": -1.7, "tensor": [[-2.08, 1.21, 0.51], [1.37, -1.99, -0.68], [0.49, -0.55, -1.04]]}, {"site": "O5", "mean": -2.21, "tensor": [[-1.97, -0.19, -0.74], [-0.05, -1.76, -0.78], [-0.46, -0.52, -2.9]]}, {"site": "O6", "mean": -1.74, "tensor": [[-1.89, 1.28, 0.39], [1.26, -2.45, -0.49], [0.5, -0.52, -0.89]]}, {"site": "O7", "mean": -1.81, "tensor": [[-1.18, -0.6, -0.31], [-0.42, -2.09, -0.92], [-0.18, -0.31, -2.16]]}]}, "ground_state": {"method": "r²SCAN+U", "program": "dft", "energy_above_hull_meV_per_atom": 0, "magnetic_order": "antiferromagnetic"}, "run_times": {"this_property": ["HSE06 single point (68 atoms, 6 k-points, spin-polarised): 2.1 min on 16 vCPUs (AMD EPYC).", "HSE06 DFPT permittivity and Born charges with their ground state (68 atoms, 6 k-points, spin-polarised): 1.8 h on 32 vCPUs (AMD EPYC).", "Together these used 57 vCPU-hours."]}}